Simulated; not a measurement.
{"property": "formation energy and charge levels of a defect in a 2D semiconductor or insulator", "host": "monolayer WSe₂ (2H)", "formula": "WSe2", "defect": "an adatom of Mn", "symbol": "Mn_ad", "series": ["Adatoms on monolayer WSe₂, with what is put in changing", "Monolayers with Mn as an adatom, with the host changing"], "method": "Plane-wave PAW DFT in our DFT code, on a free-standing monolayer that repeats only in its plane, with no symmetry and no vibrations. r²SCAN+rVV10 made 117 rough relaxations in a cell of 48 sites at one k-point, from different sites, remade bonds, random moves and net spins, and from the lowest neutral shapes among 120 relaxations in the learned potential PET-MAD and in another. r²SCAN+rVV10 relaxed the lowest few at each charge in the main cell of 108 sites at Γ, and HSE06, which has no dispersion here, relaxed the lowest few of those, and each charge's shape at the next. r²SCAN+rVV10 also tried HSE06's lowest. rev-vdW-DF2 relaxed only r²SCAN+rVV10's lowest, or failing that HSE06's. Each of these three functionals has its own lattice, which is held. Forces were brought under 0.025 eV/Å. The charges from −2 to +2 were tried. The screened hybrid is a single point on HSE06's structure. It is r²SCAN with a share of exact exchange that follows the sheet's calculated screening, from 6% at short range to 100% at long range. Spin–orbit coupling is only in the values that name it, which are single points with any moment along the normal. Each listed charge's lowest state in the main cell was tested by our DFT code's search for lower electronic states. A charged cell is corrected to a lone defect by our own form of the dielectric-slab correction (after Komsa and others, Phys. Rev. X 4, 031044), with r²SCAN+rVV10's static polarisabilities and the far atoms' potentials.", "lab_check_and_known_error": "This kind missed its lab check for levels, sites and ionisation energies, and passed it for the type of doping. The levels were measured by tunnelling in Mo and W dichalcogenides on substrates, while these sheets are free, and are themselves uncertain by 0.1 to 0.35 eV. With spin–orbit shifts added, HSE06's one-electron levels missed 21 measured depths by 0.30 eV on average (14% of the gap, against a mark of 10%), mostly by being shallower, and ordered 87% of clearly different pairs rightly. Its charge transition levels missed 12 by 0.29 eV (15%), the screened hybrid's by 0.27 (14%), and both ordered only 55% rightly. HSE06 had the measured type of doping in 24 of 26 cases, and the site, shape or spin in 10 of 14, some of them measured on thicker crystals, and two hosts' ionisation energies missed by 3% on average. Before doubtful measurements were set aside those were 25 of 29, 10 of 15 and, for three hosts, 6%. No formation energy was checked against a measurement. In r²SCAN+rVV10, and mostly in Mo and W dichalcogenides, a cell about twice as large moved formation energies and levels by 0.02 eV on average (under 1% of the mean energy or gap), though a shallow carrier's can move by 0.2. In that functional VASP repeated 49 formation energies to 0.02 eV on average (0.7% of their mean size), and 99 levels to under 0.01 eV (0.3% of the gap). In 59 cases from across this kind, a search with three times the starts found an HSE06 state that was over 0.1 eV lower (4% of a typical gap) at 10 of 195 charges, by up to 0.85 eV, though at none in a Mo or W dichalcogenide.", "definitions": "A defect counts as named while its guests stay near their sites and no other atom leaves its own by most of a bond. Other defects of the same atoms, such as swaps, weren't searched in full. Charge transition levels are thermodynamic, between the lowest shapes and spins found at each charge, and include the weakly screened energy of charging a sheet in vacuum. Of the band gaps, only the screened hybrid's and G₀W₀'s have that energy too, so a level just beyond another method's edge (a negative depth) can be inside a free sheet's gap. The screened hybrid's depths can be a few tenths of an eV too large, as its gap is mostly wider than G₀W₀'s and lacks spin–orbit coupling. A substrate or a dielectric would narrow the gap, and make donors and acceptors shallower. A carrier spreads over the cell if its mean weight on the outer half of the atoms is over 60% of that on all. A charge that is only such a carrier isn't counted, and a method that doesn't hold a charge has no value for its levels. A defect that is positive at mid-gap acts as a donor, and one that is negative as an acceptor, while a neutral one may still be a deep trap. There two charges are given where a level lies within 0.1 eV, and a neutral defect's spread carrier counts as given up. The screening length is 2π times the in-plane polarisability. One-electron levels are Kohn–Sham eigenvalues above that method's valence band, aligned by the far atoms with no charge correction. They're among the ten bands on either side of the last filled one, less those that spread over the cell. Without spin or spin–orbit coupling each holds two electrons. HSE06's solid reservoirs have r²SCAN+rVV10's cells, which are scaled to its own minimum unless they hold layers, chains or molecules. In a limit that is rich in one of the host's elements, the monolayer sets the other's, and no further compound is considered. A method in which the monolayer is unstable against its elements has no such limits. Heights count from the bent sheet, and nearest atoms are in Å from the defect's middle, with z along the normal. Moments are Hirshfeld's. A small v is a vacancy.", "notes": ["The functionals differ over magnetic metals, and HSE06 suits them least, so formation energies from metallic Mn are less sure, though the levels don't rest on that. In HSE06, r²SCAN+rVV10 and rev-vdW-DF2 that metal has 4.0, 2.8 and 0.5 μB, and a cohesion of 2.3, 3.3 and 4.0 eV an atom.", "Mn_ad(0) is counted, in r²SCAN+rVV10 and the runs that start from it, with another shape. There: One Mn lies 1.82 Å beyond the sheet's outer plane of atoms, in line with a site of W along the normal, with 3 Se at 2.65 (×2) and 2.67 Å and 1 W at 3.43 Å.", "In r²SCAN+rVV10 the level to the charge +2 lies well inside the valence band, and isn't listed.", "At the charge -1, HSE06 didn't hold a further electron at the defect.", "In r²SCAN+rVV10 the level to the charge -2 lies well inside the conduction band, and isn't listed."], "host_values": {"lattice_constants_Å": {"HSE06": [3.287], "r²SCAN+rVV10": [3.299], "rev-vdW-DF2": [3.304]}, "bonds_in_HSE06_Å": {"W–Se": [2.52]}, "band_gap_eV": {"HSE06": 2.08, "screened hybrid": 2.58, "r²SCAN+rVV10": 1.7, "rev-vdW-DF2": 1.6, "r²SCAN+rVV10 with spin–orbit coupling": 1.41, "G₀W₀ from r²SCAN, on HSE06's structure": 2.35}, "valence_band_from_the_vacuum_eV": {"HSE06": -5.47, "screened hybrid": -5.77, "r²SCAN+rVV10": -5.34, "rev-vdW-DF2": -5.31, "r²SCAN+rVV10 with spin–orbit coupling": -5.09}, "static_screening_length_in_r²SCAN+rVV10_Å": 44.1, "formation_energy_eV_per_formula_unit": {"HSE06": -1.94, "r²SCAN+rVV10": -1.62, "rev-vdW-DF2": -1.48}}, "formation_energy_when_neutral_eV": {"caution": "Some of these results are doubtful; see the notes after them.", "from α-Mn": {"HSE06": 2.15, "r²SCAN+rVV10": 2.79, "rev-vdW-DF2": 3.54}, "notes_on_the_results": {"caution": ["At the charge 0, r²SCAN+rVV10 has another shape or spin than HSE06, and rev-vdW-DF2 starts from that."]}}, "energy_released_as_the_free_neutral_atom_joins_the_sheet_eV": {"HSE06": 0.1, "r²SCAN+rVV10": 0.55, "rev-vdW-DF2": 0.47}, "charge_with_the_Fermi_level_at_mid_gap": {"HSE06": "+1", "screened hybrid": "+1", "r²SCAN+rVV10": "+1", "rev-vdW-DF2": "+1 or 0"}, "charges_stable_within_the_gap": {"HSE06": [1, 0], "screened hybrid": [1, 0]}, "charge_transition_levels": [{"transition": "(+1/0)", "caution": "Some of these results are doubtful; see the notes after them.", "from_the_vacuum_eV": {"HSE06": -4.29, "screened hybrid": -4.07, "r²SCAN+rVV10": -4.19, "rev-vdW-DF2": -4.53, "r²SCAN+rVV10 with spin–orbit coupling": -4.2}, "above_the_valence_band_eV": {"HSE06": 1.18, "screened hybrid": 1.69, "r²SCAN+rVV10": 1.16, "rev-vdW-DF2": 0.78, "r²SCAN+rVV10 with spin–orbit coupling": 0.89}, "below_the_conduction_band_eV": {"HSE06": 0.89, "screened hybrid": 0.88, "r²SCAN+rVV10": 0.54, "rev-vdW-DF2": 0.82, "r²SCAN+rVV10 with spin–orbit coupling": 0.52}, "notes_on_the_results": {"caution": ["At the charge 0, r²SCAN+rVV10 has another shape or spin than HSE06, and rev-vdW-DF2 starts from that."]}}], "agreement_of_the_methods": "HSE06, r²SCAN+rVV10 and rev-vdW-DF2 agree on the sign of the formation energy from the elements, and span 1.39 eV, or 39% of the largest. HSE06, screened hybrid, r²SCAN+rVV10 and rev-vdW-DF2 agree on its charge at mid-gap, though a level lies close to there. From the vacuum, the 4 functionals' (+1/0) levels span 0.46 eV, or 22% of HSE06's gap.", "states": [{"charge": 1, "method": "HSE06", "net_spin_μB": 6, "structure": "One Mn lies 1.93 Å beyond the sheet's outer plane of atoms, in line with a site of W along the normal, with 3 Se at 2.74 Å and 1 W at 3.56 Å.", "largest_moments_μB": ["Mn 5.52", "Se 0.06", "Se 0.06", "Se 0.06"], "Bader_charges_e": ["Mn +0.78"], "one_electron_levels_in_the_gap_eV": {"HSE06": ["0.05: up, filled, 53% on Mn, 24% on Se, 23% on W", "1.78: down, empty, 39% on W, 34% on Se, 27% on Mn"], "r²SCAN+rVV10 with spin–orbit coupling": ["1.21: empty", "1.25 (×2): empty", "1.38: empty"]}, "charge_correction_eV": 0.84, "nearest_atoms": ["Mn 0.00 0.00 3.62", "Se 0.00 1.94 1.69", "Se 1.68 -0.97 1.69", "Se -1.68 -0.97 1.69", "W 0.00 0.00 0.05"], "next_states_found": [{"higher_by_eV": {"HSE06": 0.16}, "net_spin_μB": 6, "structure": "One Mn lies 2.04 Å beyond the sheet's outer plane of atoms, in a hollow, with 3 Se at 2.80 Å."}]}, {"charge": 0, "method": "HSE06", "net_spin_μB": 5, "structure": "One Mn lies 2.77 Å beyond the sheet's outer plane of atoms, in line with a site of W along the normal, with 3 Se at 3.35 Å.", "largest_moments_μB": ["Mn 5.07"], "Bader_charges_e": ["Mn +0.22"], "one_electron_levels_in_the_gap_eV": {"HSE06": ["0.13: up, filled, 65% on Mn, 19% on Se, 16% on W", "1.08: down, filled, 68% on Mn, 18% on Se, 14% on W"], "r²SCAN+rVV10 with spin–orbit coupling": ["0.16: filled", "1.23: filled"]}, "nearest_atoms": ["Mn 0.00 0.00 4.44", "Se 0.00 1.91 1.68", "Se 1.65 -0.95 1.68", "Se -1.65 -0.95 1.68", "W 0.00 0.00 0.03"], "next_states_found": [{"higher_by_eV": {"HSE06": 0.02}, "net_spin_μB": 5, "structure": "One Mn lies 3.03 Å beyond the sheet's outer plane of atoms, in a hollow, with 3 Se at 3.58 Å. No covalent bond's length joins the Mn to the sheet."}]}], "lowest_neutral_shapes_of_the_search": [{"method": "r²SCAN+rVV10, roughly, in the small cell", "above_the_lowest_eV": 0.0, "net_spin_μB": 5, "structure": "One Mn lies 1.86 Å beyond the sheet's outer plane of atoms, in line with a site of W along the normal, with 3 Se at 2.66 (×2) and 2.71 Å and 1 W at 3.48 Å."}, {"method": "r²SCAN+rVV10, roughly, in the small cell", "above_the_lowest_eV": 0.08, "net_spin_μB": 5, "structure": "One Mn lies 2.10 Å beyond the sheet's outer plane of atoms, in a hollow, with 3 Se at 2.81 Å."}, {"method": "r²SCAN+rVV10, roughly, in the small cell", "above_the_lowest_eV": 0.46, "net_spin_μB": 3, "structure": "One Mn lies 1.14 Å beyond the sheet's outer plane of atoms, in line with a site of W along the normal, with 3 Se at 2.33 Å and 1 W at 2.72 Å."}, {"method": "r²SCAN+rVV10, roughly, in the small cell", "above_the_lowest_eV": 0.94, "net_spin_μB": 3, "structure": "One Mn lies 1.54 Å beyond the sheet's outer plane of atoms, in a hollow, with 3 Se at 2.42, 2.45 and 2.55 Å."}], "run_times": ["r²SCAN+rVV10 single point in our DFT code (48 atoms): 18 s on 4 vCPUs (AMD EPYC).", "r²SCAN+rVV10 rough relaxations of the search, up to eight in turn, in our DFT code, 18 runs (49 atoms): 80 to 4,913 s each on 4 vCPUs (AMD EPYC 9755).", "relaxations with a learned potential, and not DFT (49 atoms): 6 s on one shared H100.", "relaxations with the learned potential PET-MAD, and not DFT (49 atoms): 136 s on 16 vCPUs (AMD EPYC).", "r²SCAN+rVV10 single point in our DFT code, 4 runs (108 to 109 atoms): 36 to 507 s each on 16 vCPUs (AMD EPYC, Intel Xeon 6975P-C, Intel Xeon Platinum 8175M).", "r²SCAN+rVV10 relaxation in our DFT code, 16 runs (109 atoms): 189 to 865 s each on 16 vCPUs (AMD EPYC 9755, Intel Xeon 6975P-C, Intel Xeon Platinum 8259CL).", "HSE06 single point in our DFT code (108 atoms): 14 s on one H200.", "HSE06 relaxation in our DFT code, 8 runs (109 atoms): 16 to 47 s each on one H100.", "HSE06 search for a lower electronic state in our DFT code, 3 runs (109 atoms): 45 to 53 s each on one H100.", "r²SCAN+rVV10 search for a lower electronic state in our DFT code, 3 runs (109 atoms): 353 to 951 s each on 16 vCPUs (Intel Xeon 6975P-C).", "screened hybrid single point in our DFT code (108 atoms): 24 s on one H100.", "screened hybrid single point with a search for a lower electronic state in our DFT code, 2 runs (109 atoms): 98 to 120 s each on one H100.", "rev-vdW-DF2 single point in our DFT code (108 atoms): 27 s on 16 vCPUs (AMD EPYC).", "rev-vdW-DF2 relaxation with a search for a lower electronic state in our DFT code, 2 runs (109 atoms): 253 to 394 s each on 16 vCPUs (Intel Xeon 6975P-C).", "r²SCAN+rVV10 spin–orbit single point in our DFT code (108 atoms): 14 s on one H100.", "r²SCAN+rVV10 spin–orbit single point with a search for a lower electronic state in our DFT code, 2 runs (109 atoms): 48 to 53 s each on one H100."]}